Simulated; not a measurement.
{"formula": "Rb2BiNpO6", "space_group": "Fm-3m", "property": "Bader charges", "method": {"name": "r²SCAN, with Bader's analysis of the density", "program": "our DFT code", "known_error": "In our tests on over 100 crystals, our DFT code's and VASP's mean charges of an element differed by 0.01 e in the median, and by about 0.3 e at most, in perchlorates, where our DFT code's match a calculation with all the electrons."}, "notes": ["A Bader charge is not an oxidation state: in a salt it's usually smaller, and in an alloy it also counts how the atoms share the space.", "Our own script averages the atoms' charges, and gives any maximum of the density on a bond between two like atoms of a non-metal or metalloid to those atoms.", "The values leave out spin–orbit coupling.", "The remaining notes are on the crystal's structure and ground state.", "Where empty 5f levels set the gap, that in r²SCAN can be far narrower than a hybrid functional's, and we haven't tested it against measurement.", "With spin–orbit coupling a gap in r²SCAN is usually too narrow, so it needn't be nearer the real one than the gap without."], "values": {"mean_charges_e": {"Rb": 0.86, "Bi": 2.04, "Np": 2.9, "O": -1.11}, "mean_basin_volumes_Å3": {"Rb": 22.9, "Bi": 17.3, "Np": 13.1, "O": 15.0}}, "structure": {"cell": {"a": 8.726}, "sites": [["Rb", "8c", 0.25, 0.25, 0.25], ["Bi", "4a", 0, 0, 0], ["Np", "4b", 0.5, 0.5, 0.5], ["O", "24e", 0.2682, 0, 0]], "relaxed_in": "r²SCAN", "starting_structure": "a calculated one from the Alexandria database"}, "ground_state": {"method": "r²SCAN", "program": "our DFT code", "energy_above_hull_meV_per_atom": 31, "magnetic_order": "none"}, "run_times": {"this_property": ["Our DFT code, r²SCAN single point with Bader charges (10 atoms, 6×6×6 k-mesh): 9 s on 4 vCPUs (Intel Xeon)."]}}